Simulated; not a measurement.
{"formula": "SrCaMgAl", "space_group": "F-43m", "property": "relaxed structure and formation energy", "method": {"name": "r²SCAN", "program": "dft", "known_error": "On alloys and other crystals with few anions or none in our tests, it missed measured formation enthalpies by 0.05 eV per atom and volumes by 1.5% on average. Its competing phases and elements may have used any of our builds. Put on one zero, their energies agreed within 0.13 meV per atom in nine of ten, but about one magnetic run in fifty ended in another state."}, "notes": ["A learned potential took the relaxation's first steps, and DFT finished it. No distortion of lower symmetry was looked for, except any that an order of spins or orbitals brings, so the crystal may be unstable against one.", "The hull is built from a list of measured and predicted phases of these elements, in the same method. Most of those were relaxed by a learned potential and then loosely by DFT, which in a few left the potential's cell as it was.", "The states at the Fermi level are averaged over about 0.1 eV.", "The formation energy is relative to fcc Sr (ferromagnetic in r²SCAN, unlike the real metal; the moments lower that metal by about 8 meV per Sr atom), fcc Ca, hcp Mg and fcc Al.", "Our list of phases has no other structure of this formula, so none was compared."], "structure": {"cell": {"a": 7.868}, "sites": [["Sr", "4a", 0, 0, 0], ["Ca", "4b", 0.5, 0.5, 0.5], ["Mg", "4c", 0.25, 0.25, 0.25], ["Al", "4d", 0.75, 0.75, 0.75]], "relaxed_in": "r²SCAN", "before_relaxation": {"source": "a calculated one from the Alexandria database", "space_group": "F-43m", "cell": {"a": 7.859}, "sites": [["Sr", "4a", 0, 0, 0], ["Ca", "4b", 0.5, 0.5, 0.5], ["Mg", "4c", 0.25, 0.25, 0.25], ["Al", "4d", 0.75, 0.75, 0.75]]}}, "values": {"formation_energy_eV_per_atom": -0.119, "energy_above_hull_meV_per_atom": 68, "cohesive_energy_eV_per_atom": 2.41, "band_gap_eV": 0.0, "states_at_fermi_level_per_eV_per_atom": 0.56, "unenhanced_sommerfeld_coefficient_mJ_per_K2_per_mol_of_atoms": 1.33, "density_g_per_cm3": 2.44, "volume_Å3_per_atom": 30.44, "magnetic_order": "none", "dimensions_of_bonding": 3, "is_polar": false, "nearest_neighbours_Å": {"Ca–Mg": 3.41, "Sr–Al": 3.41, "Sr–Mg": 3.41}, "neighbours": {"Sr": "4 Mg at 3.41 Å, 4 Al at 3.41 Å and 6 Ca at 3.93 Å", "Ca": "4 Mg at 3.41 Å, 4 Al at 3.41 Å and 6 Sr at 3.93 Å", "Mg": "4 Sr at 3.41 Å and 4 Ca at 3.41 Å", "Al": "4 Sr at 3.41 Å and 4 Ca at 3.41 Å"}, "shortest_distances_of_other_pairs_Å": {"Mg–Al": 3.93}, "lowest_mixture_of_other_formulas": [{"formula": "Sr8Al7", "space_group": "P2_13", "share_of_atoms": 0.435, "formation_energy_eV_per_atom": -0.244, "structure_is_from": "the Materials Project"}, {"formula": "CaMg2", "space_group": "P6_3/mmc", "share_of_atoms": 0.375, "formation_energy_eV_per_atom": -0.131, "structure_is_from": "the Materials Project"}, {"formula": "Ca8Al3", "space_group": "P-1", "share_of_atoms": 0.172, "formation_energy_eV_per_atom": -0.185, "structure_is_from": "the Materials Project"}, {"formula": "Sr", "share_of_atoms": 0.018}], "energy_above_that_mixture_meV_per_atom": 68}, "notes_on_the_results": {"notes": ["No lower state came from starting with parallel or opposed spins."]}, "run_times": {"relaxation_and_ground_state": ["The learned potential PET-MAD, first guess at the structure, which DFT may not use (4 atoms): 10 s on 4 vCPUs (AMD EPYC).", "r²SCAN single point, 8 runs: from 4 s (4 atoms, 432 k-points, light settings) to 11 s (8 atoms, 256 k-points, spin-polarised, light settings) on 4 vCPUs (AMD EPYC), summing to 55 s.", "r²SCAN relaxation, 2 runs (4 atoms): 8 s (7×7×7 k-mesh, 4 steps) and 16 s (12×12×12 k-mesh, 3 steps) on 4 vCPUs (AMD EPYC).", "r²SCAN single point with band energies (4 atoms, 7×7×7 k-mesh, bands at 72 k-points): 9 s on 4 vCPUs (AMD EPYC).", "Together these used 6.5 vCPU-minutes."]}}